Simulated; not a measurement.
{"formula": "NiAl", "space_group": "Pm-3m", "property": "phonon-limited electrical resistivity", "method": {"name": "Harmonic phonons and their coupling to the electrons by linear response in r²SCAN, without spin–orbit coupling, and then the Boltzmann equation, whose result our own script scales to the converged plasma energy", "program": "dft", "known_error": "In our tests it gave 0.35 to 1.6 times the measured resistivities of 37 compounds, and typically 0.85 times."}, "notes": ["The mesh of phonons stands for a supercell 12 Å wide. The electrons' smearing of 0.4 eV, with which the phonons were calculated, can hide a weak charge-density wave.", "The wire is a square one, whose walls scatter every electron diffusely.", "In our tests on 20 superconductors, λ in r²SCAN was typically 1.5 times the value inferred from experiment."], "caution": "The crystal's structure or ground state is in some doubt; see the notes after the results.", "values": {"resistivity_300K_microohm_cm": 5.5, "resistivity_rise_300K_percent_per_K": 0.37, "resistivity_77K_microohm_cm": 0.76, "resistivity_of_8nm_wire_along_best_of_three_axes_300K_microohm_cm": 15, "current_weighted_mean_free_path_300K_nm": 19, "drude_lifetime_300K_fs": 17, "electronic_thermal_conductivity_by_wiedemann_franz_300K_W_per_m_K": 130, "plasma_energy_eV": 7.3, "root_mean_square_fermi_speed_1e6_m_per_s": 0.78, "states_of_both_spins_at_fermi_level_per_eV_per_atom": 0.39, "electron_phonon_coupling_lambda": 0.27, "transport_electron_phonon_coupling": 0.32, "phonon_energy_below_which_half_of_the_transport_coupling_lies_meV": 19}, "measured": ["The measured resistivity is 9.8 μΩ cm, near room temperature (quoted by Smith, thesis, 1995).", "A measured resistivity includes scattering by defects, and in a magnet by spins.", "Measured: resistivity 9.3 μΩ cm (300 K)."], "structure": {"cell": {"a": 2.863}, "sites": [["Ni", "1a", 0, 0, 0], ["Al", "1b", 0.5, 0.5, 0.5]], "relaxed_in": "r²SCAN", "starting_structure": "a measured one from the Crystallography Open Database"}, "ground_state": {"method": "r²SCAN", "program": "dft", "energy_above_hull_meV_per_atom": 0, "magnetic_order": "none"}, "notes_on_the_results": {"notes": ["In μΩ cm, the resistivity is 1207 times the transport coupling, λ_tr, over the square of the plasma energy in eV, times 0.94 for how fully 300 K excites the phonons, and times 0.81 for the rest: the current favours the states that scatter least, and the bands change within kT of the Fermi level. The rise with temperature and the value at 77 K are by Ziman's formula, which at 77 K lay 10 to 80% above the full Boltzmann equation in our tests.", "The mean free path isn't scaled to the converged plasma energy, and its convergence with the mesh for the Fermi surface wasn't checked. With an eighth of the points on the mesh for the Fermi surface, the resistivity comes out 3% higher, and the wire's differs by 2%. The full mesh's density of states is within 3% of the converged one. The phonons' own mesh wasn't refined. The phonons were calculated directly at only some of the wavevectors that would double the primitive cell, so an instability there could be missed. They are only interpolated at q = (0.5, 0, 0) and q = (0.5, 0.5, 0) in the reciprocal axes of the cell that is given.", "The remaining notes are on the crystal's structure and ground state.", "Learned potentials relaxed some other structures of this formula and put them higher, and DFT didn't calculate them, so one may still be lower."]}, "run_times": {"this_property": ["r²SCAN single point (2 atoms, 500 k-points): 1 s on 4 vCPUs (Intel Xeon 6975P-C).", "r²SCAN relaxation (2 atoms, 4,000 k-points, 3 steps): 7 s on 4 vCPUs (Intel Xeon 6975P-C).", "r²SCAN relaxation (2 atoms, 9,826 k-points, 2 steps): 3 s on one H100 GPU.", "r²SCAN DFPT electron–phonon coupling with its ground state, Boltzmann resistivity and Eliashberg equations (2 atoms, 1,458 k-points, 54-point q-mesh, 27,648-point fine k- and q-mesh): 2.5 min on 16 vCPUs (AMD EPYC).", "Together these used 41 vCPU-minutes and 3 s of an H100."]}}